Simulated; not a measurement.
{"formula": "La3Au2O", "space_group": "C2/c", "property": "electric field gradients and quadrupole couplings", "method": {"name": "r²SCAN", "program": "dft", "known_error": "These runs use's own PAW data, which differ from the ground state's."}, "notes": ["The gradients are for atoms at rest. Vzz is the tensor's principal value of largest size. A coupling is the size of eQVzz/h, for the isotope's tabulated quadrupole moment Q (Stone, IAEA, INDC(NDS)-0833, 2021). A site's number counts its element's sites in the structure's order.", "Spin–orbit coupling is left out, which can move the gradients at and beside Au. In our tests it moved some heavy elements' by next to nothing, and Bi's in Bi₂Se₃ by over half."], "caution": "Some of these results are doubtful; see the notes after them.", "structure": {"cell": {"a": 11.885, "b": 7.342, "c": 7.445, "beta": 106.01}, "sites": [["La", "4e", 0, 0.0929, 0.25], ["La", "8f", 0.139, 0.4351, 0.9773], ["Au", "8f", 0.1735, 0.1762, 0.6449], ["O", "4e", 0, 0.4133, 0.25]], "relaxed_in": "r²SCAN", "starting_structure": "a calculated one from the Alexandria database"}, "values": {"sites": {"La1": {"Vzz_1e21_V_per_m2": -18.7, "asymmetry": 0.55, "isotope": "139La", "quadrupole_coupling_size_MHz": 93.1, "highest_NQR_line_MHz": 19.3}, "La2": {"Vzz_1e21_V_per_m2": -14.5, "asymmetry": 0.36, "isotope": "139La", "quadrupole_coupling_size_MHz": 72.2, "highest_NQR_line_MHz": 15.3}, "Au": {"Vzz_1e21_V_per_m2": 18.2, "asymmetry": 0.83, "Vzz_axis": "at 58° to its shortest bond (to La)", "isotope": "197Au", "quadrupole_coupling_size_MHz": 240, "highest_NQR_line_MHz": 133}, "O": {"Vzz_1e21_V_per_m2": 3.59, "asymmetry": 0.02, "isotope": "17O", "quadrupole_coupling_size_MHz": 2.23, "highest_NQR_line_MHz": 0.667}}}, "ground_state": {"method": "r²SCAN", "program": "dft", "energy_above_hull_meV_per_atom": 93, "magnetic_order": "none"}, "notes_on_the_results": {"notes": ["By Löwdin's projections in the DFT code, Au's d orbitals hold 9.58 electrons, and dxy + dx²−y² − (dxz + dyz)/2 − dz² is 0.00, with z along the axis of Vzz. These counts move charge from anions to cations, so they compare only between sites with like neighbours, and to about 0.03 electron. A positive imbalance makes Vzz more positive, but uneven p orbitals, which aren't counted, often outweigh it.", "The gradient at Au is less sure than the known error says. Those of linear gold(I) were 11 to 38% too small, and those of square-planar gold(III) up to 1.9 mm/s off, most of all where the measured one is near zero.", "At La1, La2 and O, a coarser mesh of k-points may change the gradient by up to a quarter, or by 0.04 × 10²¹ V/m² where it is small.", "Where the asymmetry is near 1, Vzz's sign and axis say little."]}, "run_times": {"this_property": ["r²SCAN single point with electric field gradients (12 atoms, 576 k-points): 91 s on 4 vCPUs (Intel Xeon).", "r²SCAN single point with electric field gradients on a coarser k-mesh as a check (12 atoms, 294 k-points): 46 s on 4 vCPUs (Intel Xeon).", "r²SCAN single point (12 atoms, 294 k-points): 24 s on 16 vCPUs (AMD EPYC).", "Together these used 16 vCPU-minutes."]}}